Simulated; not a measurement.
{"formula": "SiC", "space_group": "R3m", "property": "Seebeck coefficient against doping and temperature", "of": {"carriers": "electrons"}, "method": {"name": "Boltzmann equation at a constant relaxation time, on HSE06's bands with spin–orbit coupling, as our own script fitted them to its levels and r²SCAN's", "program": "The DFT code and BoltzTraP2 26.3.1", "known_error": "In our only tests with gaps over 1 eV in r²SCAN, on three oxides and TiCoSb, whose gaps reach 2.2 eV, it fell short of all 14 measured coefficients, typically by a third. Our checks add no k-points between the lines that a note describes, so a value can occasionally be off by several times what they show, above all where many bands cross near an edge, as in a supercell."}, "notes": ["Each mass is that of one parabolic band with as many electrons and the same conductivity or Seebeck coefficient.", "While one sign of carrier conducts, the coefficient depends on how the relaxation time changes with energy, and not on its length. The second set of values has scattering in proportion to the density of states, which in doped crystals missed measurements by more, nearly always falling short, and sometimes had the wrong sign.", "Doping only moves the Fermi level in the static crystal's bands, which is crude at 10²¹ per cm³. Phonon drag and polarons are left out, and whether the crystal can be so doped or so heated isn't calculated.", "The remaining notes are on the crystal's structure and ground state.", "The gap in r²SCAN is typically 20 to 30% too narrow, by our tests."], "caution": "Some of these results are doubtful; see the notes after them.", "values": {"net_doping_per_cm3": [1e+18, 1e+19, 1e+20, 1e+21], "seebeck_coefficient_microvolt_per_K": {"300 K": [-458, -260, -75, -40], "600 K": [-521, -323, -133, -76], "900 K": [-574, -376, -190, -107]}, "seebeck_coefficient_with_scattering_by_density_of_states_microvolt_per_K": {"300 K": [-456, -258, -71, -8], "600 K": [-509, -311, -111, -11], "900 K": [-537, -338, -138, -20]}, "seebeck_coefficient_by_axis_microvolt_per_K": {"a": {"300 K": [-458, -260, -75, -40], "600 K": [-521, -323, -133, -76], "900 K": [-573, -376, -189, -107]}, "c": {"300 K": [null, null, null, null], "600 K": [null, null, null, null], "900 K": [null, null, null, null]}}, "conductivity_over_relaxation_time_1e18_per_ohm_m_s": {"300 K": [0.057, 0.57, 5.5, 48], "600 K": [0.055, 0.55, 5.4, 49], "900 K": [0.054, 0.54, 5.2, 48]}, "conductivity_over_relaxation_time_by_axis_1e18_per_ohm_m_s": {"a": {"300 K": [0.085, 0.85, 8.2, 72], "600 K": [0.083, 0.82, 8.0, 72], "900 K": [0.08, 0.8, 7.8, 72]}, "c": {"300 K": [null, null, null, null], "600 K": [null, null, null, null], "900 K": [null, null, null, null]}}, "fermi_level_above_the_conduction_band_bottom_eV": {"300 K": [-0.08, -0.02, 0.09, 0.47], "600 K": [-0.21, -0.08, 0.08, 0.46], "900 K": [-0.35, -0.17, 0.05, 0.44]}, "conductivity_mass_in_electron_masses": {"300 K": [0.49, 0.5, 0.51, 0.58], "600 K": [0.51, 0.51, 0.53, 0.58], "900 K": [0.53, 0.53, 0.54, 0.58]}, "seebeck_mass_in_electron_masses": {"300 K": [0.76, 0.74, 0.56, 1.4], "600 K": [0.62, 0.61, 0.56, 1.3], "900 K": [0.62, 0.62, 0.63, 1.3]}, "highest_power_factor_over_relaxation_time_1e10_W_per_m_K2_s": {"300 K": 7.9, "600 K": 28, "900 K": 55}, "doping_at_that_power_factor_per_cm3": {"300 K": 1e+21, "600 K": 1e+21, "900 K": 1e+21}, "seebeck_coefficient_at_that_power_factor_microvolt_per_K": {"300 K": -40, "600 K": -76, "900 K": -107}, "with_a_coefficient_of_at_least_100_microvolt_per_K": {"highest_power_factor_over_relaxation_time_1e10_W_per_m_K2_s": {"300 K": 4.7, "600 K": 9.7}, "doping_at_that_power_factor_per_cm3": {"300 K": 3e+19, "600 K": 7e+19}, "seebeck_coefficient_at_that_power_factor_microvolt_per_K": {"300 K": -169, "600 K": -162}}, "gap_of_these_bands_eV": 2.93}, "structure": {"cell": {"a": 3.078, "c": 128.457}, "sites": [["Si", "3a", 0, 0, 0], ["Si", "3a", 0, 0, 0.0392], ["Si", "3a", 0, 0, 0.0784], ["Si", "3a", 0, 0, 0.1177], ["Si", "3a", 0, 0, 0.1569], ["Si", "3a", 0, 0, 0.1961], ["Si", "3a", 0, 0, 0.2353], ["Si", "3a", 0, 0, 0.2745], ["Si", "3a", 0, 0, 0.3138], ["Si", "3a", 0, 0, 0.3922], ["Si", "3a", 0, 0, 0.4706], ["Si", "3a", 0, 0, 0.549], ["Si", "3a", 0, 0, 0.6275], ["Si", "3a", 0, 0, 0.6863], ["Si", "3a", 0, 0, 0.7647], ["Si", "3a", 0, 0, 0.8432], ["Si", "3a", 0, 0, 0.9216], ["C", "3a", 0, 0, 0.0147], ["C", "3a", 0, 0, 0.0539], ["C", "3a", 0, 0, 0.0931], ["C", "3a", 0, 0, 0.1324], ["C", "3a", 0, 0, 0.1716], ["C", "3a", 0, 0, 0.2108], ["C", "3a", 0, 0, 0.25], ["C", "3a", 0, 0, 0.2892], ["C", "3a", 0, 0, 0.3285], ["C", "3a", 0, 0, 0.4069], ["C", "3a", 0, 0, 0.4854], ["C", "3a", 0, 0, 0.5638], ["C", "3a", 0, 0, 0.6422], ["C", "3a", 0, 0, 0.701], ["C", "3a", 0, 0, 0.7795], ["C", "3a", 0, 0, 0.8579], ["C", "3a", 0, 0, 0.9363]], "relaxed_in": "r²SCAN", "starting_structure": "a measured one from the Crystallography Open Database"}, "ground_state": {"method": "r²SCAN", "program": "dft", "energy_above_hull_meV_per_atom": 0, "magnetic_order": "none"}, "notes_on_the_results": {"notes": ["The bands are r²SCAN's, corrected by a fit to HSE06's own levels at 38 k-points. Near the edges the fit misses a point that is left out of it by about 1 meV, on average.", "The bands have a gap of 2.93 eV, against a gap of 2.40 eV in r²SCAN with spin–orbit coupling.", "The sums count the calculated bands' states within 1.2 eV of the band edges, with BoltzTraP2's limit on the Fermi function's argument (fd._FD_XMAX) set to 60. For the second set, our script finds the mean squared velocity at each energy in bins of 0.005 meV, on up to eight randomly shifted k-meshes.", "BoltzTraP2 interpolated the bands from 416 k-points that symmetry leaves distinct, and misses further points near the edges by about 4 meV. The crystal's lattice planes lie up to 42.8 Å apart, so each k-point near a band edge was put on a line of 16 across the zone, at right angles to those planes. As a check, the sums were repeated with lines of half as many, and with a Fourier series that is smoother from one line to the next, each time with other random shifts. That changes the given tables of Seebeck coefficients and conductivities by 5% or less, with a coefficient's size taken as at least 86 μV/K and at most 500. Any that it changes by over 5%, or doesn't give, is null, as is an axis's coefficient wherever its conductivity is. So is any mass or power factor that rests on one, or itself changes by over 10%, or whose best doping isn't settled. The values along an axis are null wherever it conducts under 2% as well as the best, since the fit's errors of a few meV can exceed the bands' own dispersion along it.", "The values without an axis are for grains of all orientations side by side. It can conduct under 5% as well along c as it does at best, so the coefficient there is of little use.", "The highest power factor is sought among the dopings of 10¹⁷ to 10²¹ per cm³ that give the coefficient the carriers' own sign, and leave the Fermi level within 0.5 eV of the gap. At 300, 600 and 900 K it is still rising at one of those limits. At 300 and 600 K its coefficient is under 100 μV/K in size, so the carriers' own conduction of heat would leave a poor thermoelectric."]}, "run_times": {"this_property": ["r²SCAN+SOC single point with band energies, 4 runs (34 atoms, 64 k-points): from 17 s (bands at 8 k-points) to 81 s (bands at 66 k-points) on 16 vCPUs (AMD EPYC), summing to 2.6 min.", "Gaussian-process model of a hybrid's correction to the bands, 3 runs: 1 to 2 s each on 4 vCPUs (AMD EPYC), summing to 4 s.", "HSE06+SOC single point with band energies, 5 runs (34 atoms, 49 k-points, bands at 6 k-points, light settings): 3.5 to 4.5 min each on 32 vCPUs (AMD EPYC), summing to 19 min.", "r²SCAN+SOC single point with band energies, 4 runs (34 atoms, 64 k-points): from 80 s (bands at 87 k-points) to 3.5 min (bands at 88 k-points) on 16 vCPUs (Intel Xeon), summing to 8.7 min.", "BoltzTraP2, band interpolation and Boltzmann transport, 3 runs (34 atoms, 82 bands): from 2.5 min (216 irreducible k-points) to 19 min (416 irreducible k-points) on 4 vCPUs (AMD EPYC), summing to 33 min.", "Together these used 15 vCPU-hours."]}}